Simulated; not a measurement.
{"formula": "CrC6O6", "space_group": "Pnma", "property": "relaxed structure and ground state", "method": {"name": "rev-vdW-DF2", "program": "VASP 6.6.1", "in_general": "The crystal is relaxed with density functional theory in VASP, a plane-wave PAW code, using rev-vdW-DF2, a nonlocal van der Waals functional, with spin. DFT starts from a learned potential's guess (PET-MAD or PET-OMat) where that lies near the starting structure, and from the starting structure too where the guess goes far. A few collinear magnetic orders are tried wherever a moment survives, and the relaxation keeps the starting symmetry unless such an order lowers it. All this is at 0 K, for perfectly ordered crystals, without zero-point energy, spin–orbit coupling or a Hubbard U. VASP gives the energies, forces and stresses, and our own optimiser moves the atoms and the cell, with the stress corrected for the finite cutoff."}, "structure": {"cell": {"a": 11.542, "b": 10.935, "c": 6.215}, "sites": [["Cr", "4c", 0.1276, 0.25, 0.0615], ["C", "4c", 0.0386, 0.25, 0.8049], ["C", "4c", 0.2181, 0.25, 0.3156], ["C", "8d", 0.0295, 0.1279, 0.179], ["C", "8d", 0.2239, 0.1262, 0.9432], ["O", "4c", 0.2735, 0.25, 0.4703], ["O", "4c", 0.4854, 0.25, 0.8522], ["O", "8d", 0.031, 0.5541, 0.7509], ["O", "8d", 0.2188, 0.5503, 0.3711]], "relaxed_in": "rev-vdW-DF2", "starting_structure": "a calculated one from the Materials Project", "before_relaxation": {"space_group": "Pnma", "cell": {"a": 11.506, "b": 10.864, "c": 6.204}, "sites": [["Cr", "4c", 0.1278, 0.25, 0.0609], ["C", "4c", 0.0393, 0.25, 0.804], ["C", "4c", 0.2177, 0.25, 0.3158], ["C", "8d", 0.0295, 0.1273, 0.1773], ["C", "8d", 0.224, 0.1256, 0.9426], ["O", "4c", 0.2726, 0.25, 0.4712], ["O", "4c", 0.4864, 0.25, 0.8535], ["O", "8d", 0.0311, 0.5528, 0.7538], ["O", "8d", 0.2192, 0.5491, 0.3697]]}}, "values": {"volume_Å3_per_atom": 15.08, "density_g_per_cm3": 1.86, "formation_energy_eV_per_atom": -0.783, "band_gap_eV": 3.51, "least_direct_gap_eV": 3.51, "magnetic_order": "none"}, "notes_on_the_results": {"notes": ["Relaxed CrC₆O₆: space group Pnma, 52 atoms in the primitive cell, 15.08 Å³ per atom, 1.86 g/cm³", "Neighbours: Cr has 6 C (1 at 1.89 and 5 at 1.90 Å) [CrC₆ octahedron]. C1, C2, C3 and C4 have 1 O at 1.15 Å and 1 Cr at 1.89 to 1.90 Å (O–C–Cr 179 to 180°). O1, O2, O3 and O4 have 1 C at 1.15 Å.", "The strongest bonds, judged by their lengths, form separate CrC₆O₆ groups, and the shortest contact between those is C–O at 3.16 Å.", "DFT ends in this structure both from the starting structure and from a learned potential's guess.", "Formation energy: −0.783 eV per atom, from antiferromagnetic bcc Cr (space group Im-3m), graphite (space group P6_3/mmc) and O₂ molecules.", "Magnetism: no moments survive from a start with parallel spins.", "Band gap (rev-vdW-DF2): 3.51 eV, direct, at Γ. The valence bands are as high at the zone-boundary point k = (0, 0.5, 0), to within 0.01 eV. Here k is in the reciprocal axes of the conventional cell."]}, "run_times": {"this_calculation": ["The learned potential PET-OMat, first guess at the structure, which DFT may not use (52 atoms): 15 s on 4 vCPUs (AMD EPYC).", "VASP, rev-vdW-DF2 single point, 2 runs (52 atoms, spin-polarised, light settings): 5.2 min (8 k-points) and 5.7 min (12 k-points) on 32 vCPUs.", "The learned potential PET-OMat, finite-difference Hessian to precondition DFT's relaxation, 4 runs (52 atoms): 15 to 20 s each on 4 vCPUs, summing to 69 s.", "VASP, rev-vdW-DF2 relaxation, 4 runs (52 atoms): from 10 min (4 k-points, 5 steps) to 37 min (8 k-points, 11 steps) on 32 vCPUs, summing to 80 min.", "VASP, rev-vdW-DF2 single point with band energies (52 atoms, 16 k-points, bands at 64 k-points): 67 min on 32 vCPUs (Intel Xeon).", "Together these used 85 vCPU-hours."]}}